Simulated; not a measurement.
{"formula": "CsLiCdBr4", "space_group": "P2_1/m", "property": "orbital make-up of the electronic states", "method": {"name": "r²SCAN+rVV10, with Löwdin's projections of the states", "program": "our DFT code", "known_error": "In our tests on 61 crystals, our DFT code and VASP agreed within 0.05 eV on a centre and 1 point on a share nine times in ten, but another choice of orbitals often changes a share by 10 to 60% of itself, and typically moves a centre by 0.1 eV, or by 0.3 for an early metal's d and 0.7 for a metal's p."}, "notes": ["Our DFT code projects the states on free atoms' orbitals, made orthogonal by Löwdin's method, and our own script averages over energy, so counts and shares are approximate.", "A shell's centre is the mean energy of the middle 80% of its filled states, over all its element's atoms, and its marks are the means around their 10% and 90% points. Its count includes its share of the bonds, so a formally empty shell has one too.", "In our tests against measurement (in arXiv:1505.05245 and arXiv:2007.11150), r²SCAN put the d states of Zn and Cd 1.6 to 3.2 eV too high.", "Energies are from the valence-band top, and states are counted down to −17 eV. A shell may have gaps between its marks, so its centre is a mean and needn't be a level. Weight in a distant band can pull a mark far out, and the centre too.", "The shares of the highest filled and the lowest empty state are means over any states that are degenerate with them. Those within 0.3 eV can differ, since a flatter band nearby can outweigh that state.", "The empty d shell of Cs isn't projected on, so the other atoms' shares take in part of that weight.", "These states are calculated without spin–orbit coupling, which would split Br 4p and Cs 5p.", "The remaining notes are on the crystal's structure and ground state.", "The gap of a halide in r²SCAN+rVV10 is typically 25 to 35% too narrow, by our tests."], "caution": "Some of these results are doubtful; see the notes after them.", "structure": {"cell": {"a": 6.555, "b": 7.527, "c": 9.377, "beta": 103.91}, "sites": [["Cs", "2e", 0.234, 0.25, 0.072], ["Li", "2e", 0.3328, 0.25, 0.6763], ["Cd", "2e", 0.823, 0.25, 0.6301], ["Br", "2e", 0.4627, 0.25, 0.4486], ["Br", "2e", 0.6653, 0.25, 0.879], ["Br", "4f", 0.0993, -0.005, 0.7119]], "relaxed_in": "r²SCAN+rVV10", "starting_structure": "a calculated one from the Alexandria database"}, "values": {"filled_shells": {"Cs 5p": {"electrons_per_atom": 6.0, "centre_eV": -6.8, "lower_mark_eV": -6.9, "upper_mark_eV": -6.7}, "Cd 4d": {"electrons_per_atom": 10.0, "centre_eV": -7.25, "lower_mark_eV": -7.3, "upper_mark_eV": -7.1}, "Br 4p": {"electrons_per_atom": 5.7, "centre_eV": -1.32, "lower_mark_eV": -2.7, "upper_mark_eV": -0.5}}, "shares_within_0.3_eV_of_the_valence_band_top_percent": {"Br 4p": 98, "Cd 4d": 1, "the rest": 1}, "shares_within_0.3_eV_of_the_conduction_band_bottom_percent": {"Br 4p": 22, "the rest": 78}, "shares_of_the_highest_filled_state_percent": {"Br 4p": 99, "Cd 4d": 1}, "shares_of_the_lowest_empty_state_percent": {"Br 4p": 18, "the rest": 82}}, "ground_state": {"method": "r²SCAN+rVV10", "program": "our DFT code", "energy_above_hull_meV_per_atom": 61, "magnetic_order": "none"}, "notes_on_the_results": {"notes": ["The highest energy at which Cs 5p holds most of the states is −6.68 eV, and the next band begins 3.00 eV above that.", "The rest of the states lies in shells that aren't named, such as most elements' outer s, or in no orbital, as between the atoms. At the conduction-band bottom it is so large that the named shells are a poor description. Most metals' empty p shells aren't projected on, so their neighbours' counts and shares take in part of that weight."]}, "run_times": {"this_property": ["Our DFT code, r²SCAN+rVV10 single point with density of states (14 atoms, 48 k-points, 432-point k-mesh for the density of states): 48 s on 16 vCPUs (Intel Xeon)."]}}